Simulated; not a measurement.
{"material": "CaCuSn", "space_group": "Imm2 (44)", "method": "Plane-wave PAW DFT in our DFT code, on a perfect, fully ordered crystal, which may really be disordered, or stable only at another pressure or temperature. The main method, r²SCAN, relaxed it at 0 K within its space group, and searched its primitive cell for a lower electronic or magnetic state. Its Fermi surface is in r²SCAN, PBEsol, LAK (the meta-GGA of Lebeda, Aschebrock and Kümmel), HSE06 and r²SCAN with spin–orbit coupling, all from that structure and any moments, with no further search. Spin–orbit coupling is left out unless it's named. The interpolated bands were cut into sheets at a row of energies, for a thermal mean at 295 K, and Chambers's formula was summed over the electrons' semiclassical orbits on them, without magnetic breakdown. Except in any section on phonons, the scattering isn't calculated. Every state is assumed to have either the same mean free path λ or the same relaxation time, whose size then cancels from the weak-field Hall coefficient. In r²SCAN, PBEsol, LAK and r²SCAN with spin–orbit coupling the sheets are the program's coarser ones, since the run with the usual ones failed. The Hall tensors for assumed scattering in r²SCAN, PBEsol, LAK and r²SCAN with spin–orbit coupling, at 295 K, and any bands' parts of them, come instead from further runs, in which our own code summed the weak-field limit of Chambers's formula over the sheets' triangles, with no orbits. Those sheets were cut at the usual accuracy, though in PBEsol, LAK and r²SCAN with spin–orbit coupling without the program's optional refinement.", "definitions": "The Hall tensor R is that of E = (R B) × J, and is negative for electrons. Its mean is a third of its trace. The Hall density is 1/|eR|, from that mean, and counts the carriers only for a single round pocket. ρλ is the resistivity times an equal path, and its mean is that of the mean conductivity. The Hall mobility is the size of the mean R over the mean resistivity, so in an anisotropic metal it mixes directions. It's left out where the anisotropy is extreme, or puts it above the mobility for every choice of axes. The ballistic conductance is per area of the named plane. x lies along a, y in the plane of a and b, and z at right angles to both.", "tests": "Our tests, as shares of a Hall tensor's largest component (or of 0.5e-10 m³/C, if that is more), for assumed scattering: in the main method, finer meshes and sheets moved about 4,000 metals' tensors at 0 K by a median 0.3%, about one in 100 by over 10%, and the worst by 56%. Our own sum over the triangles stands in for the orbits where the usual sheets failed, where ρλ differs over tenfold between directions, or where the tensors at 0 and 295 K lie very far apart. In PBEsol, VASP with BoltzTraP2 repeated 131 cells of up to 8 atoms within a median 2.5% for equal paths and 5% for equal times, though a tenth were over about 20% off, and the worst 73%. The finer settings moved the mean transverse magnetoresistance at 100 T nm by a median 0.3% of itself and up to 20%, where it's over 0.001%. HSE06's k-mesh is twice as coarse as the others', and neither it nor the phonons' meshes were tested.", "lab_check": "Our Hall coefficients missed their lab check, which was fixed beforehand for equal paths. In 15 nonmagnetic compounds at room temperature, two of them silicides and none an aluminide, the main method's differed from the measured ones by a median 59%, with one sign wrong, and 5 of 14 elements' signs were wrong too. For equal times the compounds' differed by 57%, with no sign wrong. With the phonons' own scattering they differed by 39%, with no sign wrong, in the 14 that gave a value. Most of the measurements are of films or were read off figures, and three doubtful ones were left out. Other studies of three of our worst misses, which we looked for only afterwards, differ from those used by up to tenfold and lie nearer to ours, so these figures may overstate our errors up to twofold.", "doubts": ["Some of these results are doubtful; see the notes after them."], "with_the_phonons'_scattering": "Its phonons weren't calculated, so its stability is unchecked too.", "Hall_coefficient_at_295_K_for_assumed_scattering_1e-10_m3_C": {"r²SCAN": {"equal_mean_free_paths": {"field along a": 3.35, "field along b": 5.92, "field along c": 3.67, "mean": 4.32}, "equal_relaxation_times": {"field along a": 4.9, "field along b": 13.3, "field along c": 5.79, "mean": 7.99}}, "PBEsol": {"equal_mean_free_paths": {"field along a": 3.38, "field along b": 6.69, "field along c": 3.85, "mean": 4.64}, "equal_relaxation_times": {"field along a": 3.6, "field along b": 13.4, "field along c": 5.8, "mean": 7.59}}, "LAK": {"equal_mean_free_paths": {"field along a": 4.22, "field along b": 5.98, "field along c": 3.71, "mean": 4.63}, "equal_relaxation_times": {"field along a": 6.81, "field along b": 12.9, "field along c": 5.63, "mean": 8.45}}, "HSE06": {"equal_mean_free_paths": {"field along a": 3.8, "field along b": 5.42, "field along c": 2.59, "mean": 3.94}, "equal_relaxation_times": {"field along a": 6.64, "field along b": 12.9, "field along c": 5.13, "mean": 8.23}}, "r²SCAN with spin–orbit coupling": {"equal_mean_free_paths": {"field along a": 2.6, "field along b": 6.22, "field along c": 3.21, "mean": 4.01}, "equal_relaxation_times": {"field along a": 3.68, "field along b": 13.1, "field along c": 5.2, "mean": 7.33}}}, "its_mean_for_equal_paths": {"sign": "All 5 methods with a value have it positive, though they share that assumption.", "range_across_methods_1e-10_m3_C": 0.7, "as_percent_of_their_mean_size": 16.0}, "from_that_mean": {"r²SCAN": {"sign": "as of holes", "Hall_density_1e22_per_cm3": 1.45, "Hall_density_per_atom": 0.32, "Hall_mobility_for_each_nm_of_path_cm2_V_s": 1.6}, "PBEsol": {"sign": "as of holes", "Hall_density_1e22_per_cm3": 1.35, "Hall_density_per_atom": 0.298, "Hall_mobility_for_each_nm_of_path_cm2_V_s": 1.74}, "LAK": {"sign": "as of holes", "Hall_density_1e22_per_cm3": 1.35, "Hall_density_per_atom": 0.298, "Hall_mobility_for_each_nm_of_path_cm2_V_s": 1.73}, "HSE06": {"sign": "as of holes", "Hall_density_1e22_per_cm3": 1.58, "Hall_density_per_atom": 0.351, "Hall_mobility_for_each_nm_of_path_cm2_V_s": 1.45}, "r²SCAN with spin–orbit coupling": {"sign": "as of holes", "Hall_density_1e22_per_cm3": 1.56, "Hall_density_per_atom": 0.345, "Hall_mobility_for_each_nm_of_path_cm2_V_s": 1.47}}, "by_band_in_r²SCAN_for_equal_paths": {"about": "The bands near the Fermi level, upwards in energy, but for those with next to no part. Two that a screw axis sticks together on a face of the zone count as one.", "bands": [{"percent_of_the_conductivity": 0.1, "part_of_the_mean_Hall_coefficient_1e-10_m3_C": 0.175}, {"percent_of_the_conductivity": 2.8, "part_of_the_mean_Hall_coefficient_1e-10_m3_C": 1.34}, {"percent_of_the_conductivity": 12.2, "part_of_the_mean_Hall_coefficient_1e-10_m3_C": 2.12}, {"percent_of_the_conductivity": 20.7, "part_of_the_mean_Hall_coefficient_1e-10_m3_C": -0.371}, {"percent_of_the_conductivity": 24.4, "part_of_the_mean_Hall_coefficient_1e-10_m3_C": 2.01}, {"percent_of_the_conductivity": 19.5, "part_of_the_mean_Hall_coefficient_1e-10_m3_C": -0.61}, {"percent_of_the_conductivity": 20.2, "part_of_the_mean_Hall_coefficient_1e-10_m3_C": -0.355}]}, "magnetoresistance": {"about": "The rise of the resistivity in a field, in % and to no finer than 0.001, for equal paths. It depends only on the field times the path. A mean is over fields and currents along x, y and z. These values have no lab check.", "transverse_mean": {"r²SCAN": {"100 T nm": 2.9, "1000 T nm": 89.0}, "PBEsol": {"100 T nm": 2.8, "1000 T nm": 88.0}, "LAK": {"100 T nm": 3.0, "1000 T nm": 90.0}, "HSE06": {"100 T nm": 3.0, "1000 T nm": 91.0}, "r²SCAN with spin–orbit coupling": {"100 T nm": 2.9, "1000 T nm": 89.0}}, "longitudinal_mean": {"r²SCAN": {"100 T nm": 1.3, "1000 T nm": 26.0}, "PBEsol": {"100 T nm": 1.2, "1000 T nm": 25.0}, "LAK": {"100 T nm": 1.3, "1000 T nm": 26.0}, "HSE06": {"100 T nm": 1.3, "1000 T nm": 26.0}, "r²SCAN with spin–orbit coupling": {"100 T nm": 1.2, "1000 T nm": 26.0}}, "in_r²SCAN_at_100_T_nm": {"field along x": {"current along x": 0.16, "current along y": 2.7, "current along z": 2.9}, "field along y": {"current along x": 0.55, "current along y": 1.7, "current along z": 4.9}, "field along z": {"current along x": 0.54, "current along y": 5.8, "current along z": 1.9}}}, "Fermi_surface": {"r²SCAN": {"rho_lambda_1e-16_ohm_m2": {"along a": 16.3, "along b": 41.6, "along c": 38.3, "mean": 26.9}, "mean_speed_1e5_m_s": 5.5, "ballistic_conductance_1e15_S_m2": {"(001)": 0.216, "(100)": 0.387, "(010)": 0.217, "(110)": 0.382, "(101)": 0.351, "(011)": 0.219, "(111)": 0.347}}, "PBEsol": {"rho_lambda_1e-16_ohm_m2": {"along a": 16.4, "along b": 39.6, "along c": 38.1, "mean": 26.7}, "mean_speed_1e5_m_s": 5.17, "ballistic_conductance_1e15_S_m2": {"(001)": 0.216, "(100)": 0.386, "(010)": 0.224, "(110)": 0.38, "(101)": 0.351, "(011)": 0.22, "(111)": 0.347}}, "LAK": {"rho_lambda_1e-16_ohm_m2": {"along a": 16.2, "along b": 41.8, "along c": 38.3, "mean": 26.8}, "mean_speed_1e5_m_s": 5.62, "ballistic_conductance_1e15_S_m2": {"(001)": 0.216, "(100)": 0.389, "(010)": 0.218, "(110)": 0.383, "(101)": 0.353, "(011)": 0.219, "(111)": 0.349}}, "HSE06": {"rho_lambda_1e-16_ohm_m2": {"along a": 16.8, "along b": 39.0, "along c": 39.8, "mean": 27.2}, "mean_speed_1e5_m_s": 6.2, "ballistic_conductance_1e15_S_m2": {"(001)": 0.211, "(100)": 0.38, "(010)": 0.225, "(110)": 0.375, "(101)": 0.344, "(011)": 0.215, "(111)": 0.34}}, "r²SCAN with spin–orbit coupling": {"rho_lambda_1e-16_ohm_m2": {"along a": 16.3, "along b": 43.3, "along c": 38.7, "mean": 27.2}, "mean_speed_1e5_m_s": 5.36, "ballistic_conductance_1e15_S_m2": {"(001)": 0.213, "(100)": 0.387, "(010)": 0.211, "(110)": 0.381, "(101)": 0.349, "(011)": 0.216, "(111)": 0.346}}}, "at_0_K": {"Hall_coefficient_1e-10_m3_C": {"r²SCAN": {"equal_mean_free_paths": {"field along a": 3.41, "field along b": 5.45, "field along c": 4.71, "mean": 4.52}, "equal_relaxation_times": {"field along a": 4.85, "field along b": 13.2, "field along c": 5.99, "mean": 8.0}}}, "largest_change_of_a_component_with_finer_meshes_and_sheets_in_r²SCAN": {"equal_mean_free_paths": {"1e-10_m3_C": 0.015, "percent_of_the_largest_component": 0.3}, "equal_relaxation_times": {"1e-10_m3_C": 0.025, "percent_of_the_largest_component": 0.2}}}, "copper_calculated_likewise": {"Hall_coefficient_at_295_K_1e-10_m3_C": {"with_the_phonons'_scattering": {"r²SCAN": -0.399, "PBEsol": -0.389, "RPBE": -0.477}, "equal_mean_free_paths": {"r²SCAN": -0.357, "PBEsol": -0.358, "LAK": -0.35, "HSE06": -0.375}, "equal_relaxation_times": {"r²SCAN": -0.452, "PBEsol": -0.453, "LAK": -0.444, "HSE06": -0.472}}, "transverse_magnetoresistance_at_100_T_nm_percent": {"r²SCAN": 0.027, "PBEsol": 0.027, "LAK": 0.027, "HSE06": 0.028}}, "structure_in_r²SCAN": {"conventional_cell": {"lengths_A": [4.5753, 22.1152, 7.8765], "angles_deg": [90.0, 90.0, 90.0]}, "primitive_vectors_A": [[-2.2876, 11.0576, 3.9383], [2.2876, -11.0576, 3.9383], [2.2876, 11.0576, -3.9383]], "fractional_sites": [["Ca", 0.0, 0.0, 0.0], ["Ca", 0.5847, 0.0847, 0.5], ["Ca", 0.248, 0.083, 0.165], ["Ca", 0.918, 0.083, 0.835], ["Ca", 0.3339, 0.0034, 0.3305], ["Ca", 0.6729, 0.0034, 0.6695], ["Cu", 0.4512, 0.3787, 0.0725], ["Cu", 0.3061, 0.3787, 0.9275], ["Cu", 0.9403, 0.7101, 0.2302], ["Cu", 0.48, 0.7101, 0.7698], ["Cu", 0.7731, 0.3774, 0.3957], ["Cu", 0.9817, 0.3774, 0.6043], ["Sn", 0.806, 0.7062, 0.0998], ["Sn", 0.6064, 0.7062, 0.9002], ["Sn", 0.648, 0.3813, 0.2667], ["Sn", 0.1146, 0.3813, 0.7333], ["Sn", 0.1401, 0.7078, 0.4323], ["Sn", 0.2756, 0.7078, 0.5677]]}, "notes_on_the_results": {"doubts": ["In HSE06 the program warned of a possible lower state, with a gap or unpaired spins, though true metals can get that warning too. None was searched for.", "In r²SCAN its ρλ differs 2.6-fold between directions, so a polycrystal's Hall coefficient can lie far from this mean."]}, "run_times": ["relaxation of the crystal in our DFT code, with no result as it ran out of memory: 141 s on 32 vCPUs (AMD EPYC 9755).", "relaxation of the crystal in our DFT code, with no result as it ran out of memory: 191 s on 60 vCPUs (Intel Xeon).", "r²SCAN relaxation of the crystal, with a search for lower electronic states, in our DFT code (18 atoms): 593 s on 32 vCPUs (Intel Xeon).", "r²SCAN Fermi sheets at 295 K, with their orbits in a magnetic field, in our DFT code, in which at least one calculation stopped for want of memory: 1,101 s on 16 vCPUs (Intel Xeon).", "r²SCAN Fermi sheets at 295 K, with their orbits in a magnetic field, in our DFT code (18 atoms): 477 s on 16 vCPUs (Intel Xeon).", "r²SCAN Fermi sheets at 0 K, with their orbits in a magnetic field, in our DFT code (18 atoms): 233 s on 16 vCPUs (AMD EPYC).", "PBEsol Fermi sheets at 295 K, with their orbits in a magnetic field, in our DFT code, in which at least one calculation stopped for want of memory: 251 s on 16 vCPUs (AMD EPYC).", "PBEsol Fermi sheets at 295 K, with their orbits in a magnetic field, in our DFT code (18 atoms): 501 s on 16 vCPUs (Intel Xeon).", "LAK Fermi sheets at 295 K, with their orbits in a magnetic field, in our DFT code, in which at least one calculation stopped for want of memory: 565 s on 16 vCPUs (Intel Xeon).", "LAK Fermi sheets at 295 K, with their orbits in a magnetic field, in our DFT code (18 atoms): 453 s on 16 vCPUs (Intel Xeon).", "HSE06 Fermi sheets at 295 K, with their orbits in a magnetic field, in our DFT code (18 atoms): 1,287 s on 16 vCPUs (AMD EPYC).", "r²SCAN with spin–orbit coupling Fermi sheets at 295 K, with their orbits in a magnetic field, in our DFT code, in which at least one calculation stopped for want of memory, 2 runs: 123 to 218 s each on 16 vCPUs (Intel Xeon).", "r²SCAN with spin–orbit coupling Fermi sheets at 295 K, with their orbits in a magnetic field, in our DFT code, in which at least one calculation stopped for want of memory: 639 s on 32 vCPUs (Intel Xeon).", "r²SCAN with spin–orbit coupling Fermi sheets at 295 K, with their orbits in a magnetic field, in our DFT code (18 atoms): 464 s on 32 vCPUs (AMD EPYC).", "r²SCAN Fermi sheets at 0 K, with their orbits in a magnetic field, in our DFT code, in which at least one calculation stopped for want of memory: 42 s on 16 vCPUs (AMD EPYC).", "r²SCAN Fermi sheets at 0 K, with their orbits in a magnetic field, in our DFT code (18 atoms): 737 s on 32 vCPUs (Intel Xeon).", "r²SCAN Fermi sheets at 295 K, for the sum over their triangles, in our DFT code, in which at least one calculation stopped for want of memory (18 atoms): 523 s on 16 vCPUs (AMD EPYC 9755).", "r²SCAN Fermi sheets at 295 K, for the sum over their triangles, in our DFT code (18 atoms): 995 s on 32 vCPUs (Intel Xeon).", "PBEsol Fermi sheets at 295 K, for the sum over their triangles, in our DFT code (18 atoms): 326 s on 16 vCPUs (Intel Xeon).", "LAK Fermi sheets at 295 K, for the sum over their triangles, in our DFT code (18 atoms): 493 s on 16 vCPUs (Intel Xeon).", "r²SCAN with spin–orbit coupling Fermi sheets at 295 K, for the sum over their triangles, in our DFT code, in which at least one calculation stopped for want of memory: 64 s on 16 vCPUs (AMD EPYC).", "r²SCAN with spin–orbit coupling Fermi sheets at 295 K, for the sum over their triangles, in our DFT code, in which at least one calculation stopped for want of memory: 578 s on 32 vCPUs (Intel Xeon).", "r²SCAN with spin–orbit coupling Fermi sheets at 295 K, for the sum over their triangles, in our DFT code (18 atoms): 477 s on 32 vCPUs (AMD EPYC)."]}